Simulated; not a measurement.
{"formula": "LuGaTeO6", "space_group": "P312", "property": "refractive index and optical absorption", "method": {"name": "r²SCAN by independent particles, moved to HSE06's gap, without excitons, local fields, phonons or spin–orbit coupling", "program": "dft", "known_error": "In our tests on 54 crystals with direct gaps over 1.2 eV, it missed the refractive index measured below the gap by 3% on average, while Abbe numbers were about a quarter too high, and absorption near the edge was often only half the measured."}, "notes": ["If p, d or f levels of Te form a band edge, spin–orbit coupling mixes them, which can shrink the spread between polarisations.", "r²SCAN puts lutetium's filled 4f level too high, so it may form the valence top here or mix into it, where a real crystal's doesn't.", "The remaining notes are on the crystal's structure and ground state.", "The gap in r²SCAN is typically 20 to 30% too narrow, by our tests."], "values": {"refractive_index_at_long_wavelengths": 1.88, "electronic_permittivity": 3.55, "refractive_index_at_589_nm": 1.91, "refractive_index_at_589_nm_by_polarisation": {"across c": 1.92, "along c": 1.88}, "birefringence_at_long_wavelengths": 0.04, "birefringence_at_589_nm": 0.041, "abbe_number": 50, "onset_of_direct_absorption_at_1_per_μm_eV": 5.28, "onset_above_band_gap_eV": 0.23, "onset_of_direct_absorption_at_10_per_μm_eV": 5.91, "direct_absorption_at_589_nm_per_μm": 0, "efficiency_of_an_ideal_solar_cell_0.5_μm_thick_by_direct_absorption_percent": 0.0}, "structure": {"cell": {"a": 5.082, "c": 4.784}, "sites": [["Lu", "1a", 0, 0, 0], ["Ga", "1d", "1/3", "2/3", 0.5], ["Te", "1f", "2/3", "1/3", 0.5], ["O", "6l", 0.3625, 0.0082, 0.2766]], "relaxed_in": "r²SCAN", "starting_structure": "a guess, made by putting other elements into another crystal's structure, and relaxing or resizing it with learned potentials"}, "ground_state": {"method": "r²SCAN", "program": "dft", "energy_above_hull_meV_per_atom": 0, "magnetic_order": "none"}, "notes_on_the_results": {"notes": ["Every transition is moved up by 1.20 eV, which makes the least direct gap 5.24 eV, as in HSE06. The band gap in HSE06 is 5.05 eV, and without phonons nothing is absorbed between the two.", "The transition across r²SCAN's least direct gap, at Γ, is allowed: its Kane energy 2|p|²/m is 1.85 eV, as a mean over polarisations (0.00 across c and 5.5 along c).", "Some polarisation reaches 1 per μm at 5.24 eV, and at 5.41 eV all of them do, a spread of 0.17 eV. By axis, it is first reached at 5.41 eV across c and 5.24 eV along c.", "Up to 12 eV, the mean ε₂, smoothed by 0.1 eV, has peaks of 1.7 at 6.8 eV, 4.8 at 9.5 eV and 6.6 at 11.0 eV.", "The onsets share the error of HSE06's gap. In our tests on crystals other than halides to which it gave 4 to 6 eV, HSE06 missed 14 measured band gaps by 0.4 eV on average, nearly always too narrow, and 28 edges of absorption by as much, either way."]}, "run_times": {"this_property": ["HSE06 single point with band energies (9 atoms, 4×4×4 k-mesh, bands at 2 k-points): 14 s on 16 vCPUs (Intel Xeon).", "r²SCAN single point with independent-particle optics (9 atoms, 150 k-points, 75 bands, k·p interpolation between the k-points): 43 s on 4 vCPUs (Intel Xeon).", "r²SCAN single point with independent-particle optics (9 atoms, 150 k-points, 1 k-point for the optics, 21 empty bands): 18 s on 4 vCPUs (Intel Xeon).", "Together these used 7.8 vCPU-minutes."]}}